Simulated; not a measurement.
{"formula": "BaLaZnAmO5", "space_group": "Fmmm", "property": "relaxed structure and formation energy", "method": {"name": "r²SCAN", "program": "dft", "known_error": "On compounds of Pa to Cm in our tests, with or without rVV10, it missed over 50 measured formation enthalpies by 0.07 to 0.08 eV per atom and 147 volumes by 2.2% on average."}, "notes": ["DFT took every step of the relaxation. No distortion of lower symmetry was looked for, except any that an order of spins or orbitals brings, so the crystal may be unstable against one.", "The hull is built from a list of measured and predicted phases of these elements, in the same method. Most of those were relaxed by a learned potential and then loosely by DFT, which in a few left the potential's cell as it was.", "In our tests the cohesive energies of Th to Cm missed by up to 1 eV per atom.", "The density takes Am's mass number as 243.", "A label such as O1 counts that element's sites, in the structure's order.", "Our list of phases has no other structure of this formula, so none was compared.", "Nearly all the compounds of Am from which the hull is built are copies of like elements' compounds, so a missing competing phase is likelier than usual.", "A partly filled 5f shell has several states in r²SCAN, and a calculation can end in one that is up to 0.1 eV per atom above the lowest, with another gap and another ranking of the magnetic orders. In our tests against measurement, r²SCAN bound trivalent americium too weakly, by about 0.8 eV for each Am atom, and tetravalent by 0.4. So it can make americium divalent where it really isn't.", "The moments on americium are the spins alone, without the orbital moment. In trivalent americium, the usual kind, the orbital moment cancels the spin, so americium may really have no moment.", "Americium has no stable isotope, so this crystal is radioactive.", "r²SCAN can choose the wrong magnetic order, or give one to a crystal that really has none."], "caution": "Some of these results are doubtful; see the notes after them.", "structure": {"cell": {"a": 9.594, "b": 9.702, "c": 11.568}, "sites": [["Ba", "8f", 0.25, 0.25, 0.25], ["La", "8h", 0, 0.1751, 0], ["Zn", "8i", 0, 0, 0.2493], ["Am", "8g", 0.3261, 0, 0], ["O", "8e", 0.25, 0.25, 0], ["O", "16m", 0, 0.1433, 0.3667], ["O", "16n", 0.1483, 0, 0.1324]], "relaxed_in": "r²SCAN", "before_relaxation": {"source": "a guess, made by putting other elements into another crystal's structure, with its cell estimated from like compounds, by learned potentials and a fit to DFT's volumes", "space_group": "Fmmm", "cell": {"a": 9.547, "b": 9.662, "c": 11.569}, "sites": [["Ba", "8f", 0.25, 0.25, 0.25], ["La", "8h", 0, 0.1741, 0], ["Zn", "8i", 0, 0, 0.2493], ["Am", "8g", 0.3261, 0, 0], ["O", "8e", 0.25, 0.25, 0], ["O", "16m", 0, 0.1421, 0.3683], ["O", "16n", 0.1493, 0, 0.1325]]}}, "values": {"formation_energy_eV_per_atom": -2.909, "energy_above_hull_meV_per_atom": 22, "cohesive_energy_eV_per_atom": 5.57, "band_gap_eV": 0.47, "density_g_per_cm3": 8.2, "volume_Å3_per_atom": 14.95, "magnetic_order": "ferromagnetic", "kind_of_order_is_decided_in_this_method": false, "net_moment_μB_per_formula_unit": 6.0, "dimensions_of_bonding": 3, "is_polar": false, "nearest_neighbours_Å": {"Zn–O": 1.94, "Am–O": 2.29, "La–O": 2.34, "Ba–O": 2.89}, "neighbours": {"Ba": "10 O (2 at 2.89, 4 at 2.94 and 4 at 2.95 Å)", "La": "8 O (2 at 2.34, 2 at 2.51 and 4 at 2.69 Å)", "Zn": "4 O (2 at 1.94 and 2 at 1.96 Å) [ZnO₄ tetrahedron, angles 91 to 119°]", "Am": "8 O (2 at 2.29, 2 at 2.53 and 4 at 2.66 Å)", "O1": "2 La at 2.51 Å, 2 Am at 2.53 Å and 2 Ba at 2.89 Å", "O2": "1 Zn at 1.94 Å, 1 La at 2.34 Å, 2 Am at 2.66 Å and 2 Ba at 2.94 Å", "O3": "1 Zn at 1.96 Å, 1 Am at 2.29 Å, 2 La at 2.69 Å and 2 Ba at 2.95 Å"}, "shortest_distances_of_other_pairs_Å": {"Am–Am": 3.34, "Zn–Am": 3.35, "La–Zn": 3.35, "La–La": 3.4, "Ba–Zn": 3.41, "La–Am": 3.56, "Ba–La": 3.83, "Ba–Am": 3.84}, "lowest_mixture_of_other_formulas": [{"formula": "BaLa2ZnO5", "space_group": "I4/mcm", "share_of_atoms": 0.5, "formation_energy_eV_per_atom": -3.07, "structure_is_from": "the Materials Project"}, {"formula": "Am2O3", "space_group": "Ia-3", "share_of_atoms": 0.278, "formation_energy_eV_per_atom": -3.215}, {"formula": "BaZnO2", "space_group": "P3_121", "share_of_atoms": 0.222, "formation_energy_eV_per_atom": -2.263, "structure_is_from": "the Materials Project"}], "energy_above_that_mixture_meV_per_atom": 22}, "notes_on_the_results": {"notes": ["Through its 10 O, Ba shares faces with 4 La and 4 Am, edges with 4 Ba and 4 Zn, and corners with 2 Ba, 4 La and 4 Am. Through its 8 O, La shares faces with 4 Ba, 1 La and 4 Am, edges with 2 Zn, and corners with 4 Ba, 2 La and 2 Zn. Through its 4 O, Zn shares edges with 4 Ba, 2 La and 2 Am, and corners with 2 La and 2 Am. Through its 8 O, Am shares faces with 4 Ba, 4 La and 1 Am, edges with 2 Zn, and corners with 4 Ba, 2 Zn and 2 Am.", "The formation energy is relative to bcc Ba, double hcp La, hcp Zn, distorted double hcp Am (antiferromagnetic in r²SCAN, unlike the real metal) and O₂ molecules.", "The relaxed crystal is itself among the listed phases, one built by analogy with a form of BaLaEuZnO₅.", "The magnetic order is undecided, since an order that lay near or below parallel spins in rougher runs has no final run on this structure.", "A distortion to a lower symmetry shifts atoms by up to 0.09 Å, which is averaged out in the structure that is given. Before that averaging, half of Am has 8 O at 2.29 to 2.73 Å and half has 8 O at 2.27 to 2.74 Å.", "Whether the band gap is direct is left open, since the calculated cell, of 36 atoms, is nearly 2 copies of a smaller one, whose bands it folds together. r²SCAN puts the filled 5f levels of americium too high and the empty ones too low, so the real gap may be much wider than r²SCAN's, as it was by 1.5 to 2 eV in our tests of three dioxides.", "A further run with spin–orbit coupling isn't counted, since we couldn't show that it has the same state of the electrons.", "The bands are those of the cell of 36 atoms that gives the energy. It is made of copies or near copies of a smaller one, of 18 atoms, but a fresh run in that ended 0.4 meV per atom higher, with a gap of 0.34 eV on its own k-mesh. Such a difference can come from another state of the electrons, from a slight distortion that is lost, or from the k-mesh.", "A further start on the same structure and k-points, with the DFT code's light search for a lower state, ended at the same energy. That search tries few states, and is no full test of this one's stability, so there may be a lower one, with other bands."]}, "run_times": {"relaxation_and_ground_state": ["r²SCAN single point, 6 runs (18 atoms, spin-polarised): from 58 s (75 k-points, light settings) to 91 s (32 k-points) on 4 vCPUs (Intel Xeon), summing to 7.0 min.", "r²SCAN single point, 17 runs (spin-polarised): from 27 s (18 atoms, 128 k-points, light settings) to 4.6 min (36 atoms, 64 k-points, light settings) on 16 vCPUs, summing to 31 min.", "r²SCAN relaxation, 5 runs (spin-polarised): from 1.8 min (18 atoms, 75 k-points, 9 steps) to 2.1 h (36 atoms, 108 k-points, 21 steps) on 16 vCPUs, summing to 4.5 h.", "r²SCAN single point with band energies, 3 runs (spin-polarised): from 50 s (18 atoms, 48 k-points, bands at 20 k-points) to 12 min (36 atoms, 108 k-points, bands at 22 k-points) on 16 vCPUs (Intel Xeon), summing to 24 min.", "r²SCAN+SOC single point with band energies, 2 runs (18 atoms, 48 k-points): 5.8 min (bands at 20 k-points) and 24 min (with a search for the band edges over many further k-points) on 16 vCPUs (Intel Xeon).", "r²SCAN single point with a light search for a lower state (36 atoms, 108 k-points, spin-polarised): 13 min on 16 vCPUs (Intel Xeon).", "Together these used 98 vCPU-hours."]}}